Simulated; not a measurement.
{"formula": "Se", "space_group": "Cc", "property": "electric field gradients and quadrupole couplings", "method": {"name": "r²SCAN+rVV10", "program": "dft", "known_error": "In our tests on 74 crystals, 83 quadrupole couplings of various elements lay typically 10% from the measured ones, and within 25% four times in five, though small ones can be far off."}, "notes": ["The gradients are for atoms at rest. Vzz is the tensor's principal value of largest size. A site's number counts its element's sites in the structure's order.", "The remaining notes are on the crystal's structure and ground state.", "The gap in r²SCAN+rVV10 is typically 20 to 30% too narrow, by our tests."], "caution": "The crystal's structure or ground state is in some doubt; see the notes after the results.", "values": {"sites": {"Se1": {"Vzz_1e21_V_per_m2": -58.4, "asymmetry": 0.46, "Vzz_axis": "at 89° to its shortest bond (to Se)"}, "Se2": {"Vzz_1e21_V_per_m2": -58.5, "asymmetry": 0.35, "Vzz_axis": "at 89° to its shortest bond (to Se)"}, "Se3": {"Vzz_1e21_V_per_m2": -58.0, "asymmetry": 0.29, "Vzz_axis": "at 85° to its shortest bond (to Se)"}, "Se4": {"Vzz_1e21_V_per_m2": -60.9, "asymmetry": 0.39, "Vzz_axis": "at 89° to its shortest bond (to Se)"}, "Se5": {"Vzz_1e21_V_per_m2": -57.7, "asymmetry": 0.35, "Vzz_axis": "at 87° to its shortest bond (to Se)"}}}, "structure": {"cell": {"a": 8.523, "b": 14.423, "c": 6.378, "beta": 117.86}, "sites": [["Se", "4a", 0, 0.0382, 0], ["Se", "4a", 0.1566, 0.3509, 0.5847], ["Se", "4a", 0.1597, 0.0768, 0.393], ["Se", "4a", 0.2863, 0.3065, 0.984], ["Se", "4a", 0.3543, 0.1493, -0.007]], "relaxed_in": "r²SCAN+rVV10", "starting_structure": "a calculated one from the Open Quantum Materials Database"}, "ground_state": {"method": "r²SCAN+rVV10", "program": "dft", "energy_above_hull_meV_per_atom": 102, "magnetic_order": "none"}, "notes_on_the_results": {"notes": ["By Löwdin's projections, Se1's p orbital along the axis of Vzz holds 1.81 electrons, and the two across it 1.12 each on average; Se2's p orbital along the axis of Vzz holds 1.85 electrons, and the two across it 1.12 each on average; Se4's p orbital along the axis of Vzz holds 1.85 electrons, and the two across it 1.11 each on average. These counts move charge from anions to cations, so they compare only between sites with like neighbours, and to about 0.03 electron. In our tests such counts followed large changes of a gradient, but not always those of about 10%.", "The remaining notes are on the crystal's structure and ground state.", "Another structure of this formula, a measured one (COD 9008579) in space group P3_221, lies 102 meV per atom below the crystal."]}, "run_times": {"this_property": ["r²SCAN+rVV10 single point with electric field gradients (10 atoms, 105 k-points): 48 s on 4 vCPUs (AMD EPYC).", "r²SCAN+rVV10 single point (10 atoms, 105 k-points): 58 s on 4 vCPUs (AMD EPYC).", "Together these used 7.1 vCPU-minutes."]}}